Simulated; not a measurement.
{"property": "migration barrier, by several methods", "host": "ZnTe", "host_structure": "zinc-blende", "defect": "interstitial Pd", "charge": 0, "unpaired_electrons": 0, "definition": "The highest point of the lowest path that was found on which the guest can travel without end in at least one direction, counted from the defect's lowest form (a form is a relaxed local minimum), at a fixed charge and spin. As for diffusion in equilibrium, the path needn't pass through that form, though a guest that starts there has to get out of it first. The guest may take a host atom's site while that atom stays beside it (within 3.3 Å for the lowest form, unless the path has a lower one, and about 4.7 Å on the way, or 0.3 Å more in the larger cell). It leaves out the energy to form the defect, and any trapping at others. That path is r²SCAN's, for travel in all three dimensions. A rough first look in r²SCAN tried the charges +2, +1 and 0, and set aside +2, for which it had no lowest form that held its carriers. This one was taken as the lowest of the rest over part of the gap. It needn't be the stable one at a given Fermi level.", "in_every_method": "The structures are r²SCAN's, in fixed supercells on the host's r²SCAN lattice, and the other methods' values are at those. A method shares the doubts of those that it builds on. There is no zero-point, thermal or spin–orbit term, and the two functionals have no added dispersion term. The values are for supercells with no spin polarisation, and a state with opposite moments on two parts of the defect can be lower.", "check_against_measurements": "Only the two functionals were set against measurements of anything like this defect. The search can miss a lower form or path, which no later method would mend, and a measured barrier can include trapping or be along a harder direction.", "methods": [{"method": "r²SCAN", "program": "dft", "how": "Plane-wave PAW DFT, on the host's r²SCAN lattice, with the supercell fixed and all atoms free. Forms were relaxed from many starts and joined by climbing-image elastic bands, in r²SCAN at 420 eV, in 64 sites with 2×2×2 k-points. The search then went on from its low forms and hops in 128 sites with one mean-value k-point. In all it took 50 relaxations and 17 bands in r²SCAN. r²SCAN's barrier is from single points on the deciding structures, at 520 eV with 2×2×2 k-points. Those runs were made earlier, and aren't among the times below.", "known_error": "It missed 10 loosely measured barriers of interstitials, most in nitrides, by 0.43 eV on average (at worst 1.15 too low).", "barrier_eV": 0.25}, {"method": "HSE06", "program": "dft", "how": "r²SCAN's value, plus the change from r²SCAN to HSE06 in self-consistent single points, in 64 sites at 520 eV with 2×2×2 k-points.", "known_error": "With its own structures it did about as well as r²SCAN on those.", "barrier_eV": 0.21}, {"method": "RPA+ on r²SCAN's orbitals", "program": "dft", "how": "r²SCAN's value, plus the change from r²SCAN to exact exchange with random-phase correlation and a local short-range correction, evaluated once on r²SCAN's orbitals. That is for the whole cell of 64 sites at 500 eV, without the cores' correlation, at the one k-point (½, ½, 0).", "known_error": "It wasn't checked on this sort of defect, and was no nearer than r²SCAN to other guests' measured barriers. Another k-point moved its change by up to 0.24 eV in a test with a small gap, and by 0.03 or less in four others.", "barrier_eV": 0.2, "each_run_with_its_scf": ["47.0 minutes on 32 vCPUs, with 30 GiB", "41.3 minutes on 32 vCPUs, with 30 GiB"]}, {"method": "RPA+ on HSE06's orbitals", "program": "dft", "how": "HSE06's value, plus the change from HSE06 to exact exchange with random-phase correlation and a local short-range correction, evaluated once on HSE06's orbitals. That is for the whole cell of 64 sites at 500 eV, without the cores' correlation, at the one k-point (½, ½, 0).", "known_error": "It wasn't checked on this sort of defect, and was no nearer than r²SCAN to other guests' measured barriers. Other k-points moved its change by up to 0.05 eV in five hops in Si and Ge.", "barrier_eV": 0.2, "each_run_with_its_scf": ["50.6 minutes on 32 vCPUs, with 39 GiB", "62.8 minutes on 32 vCPUs, with 39 GiB"]}, {"method": "CCSD(T) embedded in RPA+", "program": "dft", "how": "The value in RPA+ on HSE06's orbitals, plus the change when coupled cluster with singles, doubles and perturbative triples replaces it for a region around the defect, in the same cell and at the same k-point. It keeps about 8 to 11 virtual natural orbitals for each occupied one, with an MP2 correction for more. The rest of the crystal stays in RPA+.", "known_error": "It wasn't checked on this sort of defect, and was no nearer than r²SCAN to other guests' measured barriers. A larger region or more virtual orbitals moved it by up to 0.03 eV in five simple closed-shell hops.", "why_null": "It wasn't run, since a region of whole shells, with all the nearest neighbours of the atoms that change, would have over about 48 occupied orbitals, the limit that was set for these machines' memory.", "barrier_eV": null}], "structures": {"about": "r²SCAN's places in the smaller cell, in Å, of the atoms near the change, at the minimum and then at the saddle, where like atoms are paired by nearness. The saddle needn't lie beside the minimum, so the arrows needn't show a single hop, and an atom's periodic image may be nearer to the guest than the place that is shown.", "unit_cell_ang": [[6.114, 0.0, 0.0], [0.0, 6.114, 0.0], [0.0, 0.0, 6.114]], "supercell_ang": [[0.0, 0.0, 12.228], [12.228, 0.0, 0.0], [0.0, 12.228, 0.0]], "atoms": ["Pd 0.00 0.00 0.00 → 1.08 -0.62 -0.62", "Zn 0.90 -0.91 2.20 → 0.94 -0.82 2.05", "Zn 0.90 2.21 -0.91 → 0.93 2.06 -0.84", "Zn -2.21 -0.90 -0.92 → -2.19 -0.90 -0.91", "Te 2.54 0.67 0.66 → 2.64 0.87 0.85", "Te -0.68 -2.54 0.66 → -0.69 -2.46 0.62", "Te -0.67 0.67 -2.55 → -0.69 0.64 -2.47", "Zn 3.97 -0.89 -0.90 → 3.82 -0.83 -0.84", "Te 2.39 -2.39 -2.40 → 2.39 -2.44 -2.46"]}, "run_times": ["r²SCAN single point, in the DFT code, 2 runs (65 atoms): 40 to 51 s each on 16 vCPUs (AMD EPYC).", "HSE06 single point, in the DFT code, 2 runs (65 atoms): 258 to 289 s each on 16 vCPUs (AMD EPYC).", "RPA+ single point on r²SCAN's orbitals, in the DFT code, 2 runs (65 atoms): 2,480 to 2,824 s each on 32 vCPUs (AMD EPYC).", "RPA+ single point on HSE06's orbitals, in the DFT code, 2 runs (65 atoms): 3,036 to 3,768 s each on 32 vCPUs (AMD EPYC)."]}